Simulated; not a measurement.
{"formula": "ScIn(BO3)2", "space_group": "R-3", "property": "point defect", "of": {"defect": "Mg on Sc's site"}, "method": {"name": "r²SCAN supercell at one k-point, searched from several starting structures in PBEsol, relaxed in VASP, given its energies by single points in our DFT code, corrected for its size, and set against HSE06's band edges", "program": "VASP 6.6.1 for the supercells' structures, with our DFT code for their energies, our DFT code for the band edges and the permittivity, and pydefect 0.10.1 for the correction", "known_error": "Twenty-four acceptors' levels were 0.26 eV from measured ones on average, and mostly too deep, and localised holes were up to 0.8 eV too deep; formation energies were 0.5 eV off for Schottky and Frenkel pairs, nearly all in halides, and a like calculation of neutral oxygen vacancies was 0.8 eV off. All those tests but the oxygen vacancies' had VASP's energies for the supercells, and not our DFT code's. The cells weren't relaxed again in our DFT code, which would usually change the energies only slightly. A capture's relaxation and emission peak are more sensitive to that."}, "notes": ["Charges from +1 to −1 were calculated, in a supercell of 80 atoms whose images lie 9.6 Å apart. There, at one mean-value k-point, away from Γ, VASP relaxed eight defect structures with PBEsol, and then, with r²SCAN, the best at each charge that the defect held. A relaxation stops, often at its first step in the second functional, once it is predicted to gain under 4 meV more in the first or 8 meV in the second, and that gain is counted. One that runs out of steps may have up to 50 meV left. The size correction (after Kumagai and Oba) uses a static permittivity of 10.4 to 10.9 by axis.", "The remaining notes are on the crystal's structure and ground state.", "The gap in r²SCAN is typically 20 to 30% too narrow, by our tests."], "caution": "Some of these results are doubtful; see the notes after them.", "structure": {"cell": {"a": 4.804, "c": 15.387}, "sites": [["Sc", "3a", 0, 0, 0], ["In", "3b", 0, 0, 0.5], ["B", "6c", 0, 0, 0.2503], ["O", "18f", 0.0084, 0.2907, 0.7493]], "relaxed_in": "r²SCAN", "starting_structure": "a calculated one, made by putting other elements into a structure from the Materials Project or the Crystallography Open Database and relaxing it with the learned potential PET-OMat"}, "values": {"host_band_gap_eV": 5.97, "stable_charges": [0, -1], "further_charges_may_be_stable": true, "transition_levels": [{"charges": "0/-1", "above_valence_band_eV": 1.26, "below_conduction_band_eV": 4.71, "kind": "hole localised at the defect"}], "formation_energy_with_fermi_level_at_valence_band_top_eV": {"0": 1.65, "-1": 2.91}, "formation_energy_with_fermi_level_in_mid_gap_eV": -0.07, "growth_for_these_energies": {"favours_the_defect": "most", "chemical_potentials_from_elements_at_0_K_eV": {"Mg": -5.23, "Sc": -8.24}, "in_equilibrium_with": ["O₂ gas at 1000 K and 1 bar", "solid InBO₃ from the Materials Project", "solid Mg₂B₂O₅ from the Materials Project"]}, "unpaired_electrons": {"0": 1, "-1": 0}, "capture_of_a_carrier": {"charge_before": 0, "captures": "electron", "zero_phonon_line_eV": 4.71, "relaxation_energy_eV": 1.18, "mean_phonon_energy_meV": 91, "huang_rhys_factor": 13.0, "classical_barrier_to_nonradiative_capture_eV": 2.64, "emission_peak_if_radiative_eV": 3.53, "emission_width_at_300_K_eV": 0.79}}, "ground_state": {"method": "r²SCAN", "program": "our DFT code", "energy_above_hull_meV_per_atom": 0, "magnetic_order": "none"}, "notes_on_the_results": {"notes": ["Aligned by the mean electrostatic potential, HSE06's valence-band top lies 0.82 eV below r²SCAN's, and its conduction-band bottom 0.31 eV above r²SCAN's, whose gap is 4.85 eV with the supercell's settings. Unless it is said below, a deep level stays put while those edges move, so its depth changes by that edge's shift.", "The formation energies and levels are from single points in our DFT code with r²SCAN, at the same k-point, on the structures that VASP relaxed: the perfect cell's and the defect's at charges of +1, 0 and −1, and also as the trapped hole distorts it. The elements' energies are our DFT code's too, as the chemical potentials are. The structures, the spins, the orbitals that decide which states count and the relaxation that follows a capture are VASP's. So are r²SCAN's own gap and band edges above, and the energy by which the perfect crystal traps a carrier, which therefore compares only roughly with the energies here.", "At the level (0/−1) the hole is localised on a single O (one with 1 B, 1 In and 1 Mg neighbours). Its energy is taken from the orbital that it empties, in the distorted cell with that orbital filled, since r²SCAN would spread it out, and moves with the valence-band top from r²SCAN to HSE06. It isn't known whether the defect can turn positive, since no starting structure put a second hole into the first one's distortion.", "At a charge of −1, it has 6 O at 2.11 Å, where Sc had 6 O at 2.12 Å. At a charge of 0 the defect has the localised hole. 72% of its orbital is on one O, with 8% on another O nearby. The first O's bond to B, of 1.36 Å, lengthens by 0.05 Å, its bond to Mg, of 2.11 Å, lengthens by 0.17 Å, and its bond to In, of 2.14 Å, lengthens by 0.18 Å.", "At a charge of 0 the defect can capture an electron from the conduction-band bottom, which frees 4.71 eV. The atoms then move, by 2.4 amu^½ Å in mass-weighted distance, and give 1.18 eV to phonons, so the emission peaks at 3.53 eV. Of that relaxation, 0.38 eV is the correction for the cell's size, mostly for the ions' polarisation beyond it. The motion and its forces are only those within the cell. By the forces that set off that motion, the phonons' mean energy is 91 meV, and so the Huang–Rhys factor is 13. That makes the band 0.77 eV wide at half its height in the cold, and 0.79 eV at 300 K. The two states' parabolas cross 2.6 eV up, which is the classical barrier to capture without light. Any error in HSE06's gap passes into these energies. Stiff modes rule the phonons' mean energy, so the Huang–Rhys factor is a lower bound. The electron is taken from its band's edge, though by this method it first traps itself in this crystal, by 0.59 eV, which would lower the zero-phonon line by as much. In our tests in GaN, this method's emission peaks were 0.15 to 0.9 eV too low.", "By this method a hole also traps itself in the perfect crystal, by 0.54 eV, so no more than the rest of its depth binds it to the defect.", "O₂ is taken as no richer than at 1000 K and 1 bar, and all else is at 0 K. With the Fermi level less than 3.06 eV below the conduction-band bottom its energy is below zero, so it would form until it had pushed the Fermi level back.", "Only the nearest neighbours are listed, so longer bonds may be left out. HSE06 often makes so wide a gap too narrow, by a few tenths of an eV or, in the widest, by over 2 eV, so levels may lie further from one edge or both than is given, and one just inside the true gap may be missed. The edges' error also passes into the formation energies of charged states, and of those with a shallow or localised carrier."]}, "run_times": {"this_property": ["Our DFT code, r²SCAN single point (10 atoms, 100 k-points): 7 s on 4 vCPUs (Intel Xeon Platinum 8488C).", "Our DFT code, HSE06 single point with band energies (10 atoms, 4×4×4 k-mesh, bands at 1 k-point): 16 s on 16 vCPUs (AMD EPYC).", "Our DFT code, r²SCAN single point with band energies (10 atoms, 196 k-points, bands at 4 k-points): 6 s on 4 vCPUs (Intel Xeon).", "Our DFT code, r²SCAN DFPT Γ-point phonons, permittivity and Born charges with their ground state (10 atoms, 100 k-points, further k-points of its own for the field's response): 15 s on 16 vCPUs (AMD EPYC).", "pydefect, finite-size charge corrections, 14 runs: 2 to 4 s each on 4 vCPUs, summing to 36 s.", "Our DFT code, r²SCAN single point, 5 runs (80 atoms, 1 k-point): from 26 s (charged cell) to 56 s (spin-polarised) on 4 vCPUs (Intel Xeon), summing to 2.8 min.", "Our DFT code, r²SCAN single point with band energies (10 atoms, 196 k-points, bands at 18 k-points): 11 s on 4 vCPUs (Intel Xeon).", "Its runs, timed or not, include those on the perfect crystal, and any on an element, but not those behind its hull of competing phases."]}}